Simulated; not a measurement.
{"property": "migration barrier of a dopant or an impurity", "host": "C", "host_structure": "diamond-cubic", "guest": "Co", "defect": "interstitial Co", "charge": 0, "unpaired_electrons": 1, "choice_of_charge": "A rough first look in r²SCAN tried the charges +3, +2, +1 and 0. This one was taken as the lowest of those over part of the gap. It needn't be the stable one at a given Fermi level.", "definition": "The highest point of the lowest path that was found on which the guest can travel without end in at least one direction, counted from the defect's lowest form (a form is a relaxed local minimum), at a fixed charge and spin. As for diffusion in equilibrium, the path needn't pass through that form, though a guest that starts there has to get out of it first. The guest may take a host atom's site while that atom stays beside it (within 3.3 Å for the lowest form, unless the path has a lower one, and about 4.7 Å on the way, or 0.3 Å more in the larger cell). It leaves out the energy to form the defect, and any trapping at others.", "method": "Plane-wave PAW DFT in our DFT code, on the host's r²SCAN lattice, with the supercell fixed and all atoms free. Forms were relaxed from many starts and joined by climbing-image elastic bands, in r²SCAN at 420 eV, in 128 sites with one mean-value k-point. The search then went on from its low forms and hops in 432 sites with the Γ point. In all it took 68 relaxations and 67 bands in r²SCAN. r²SCAN's barrier is from single points on the deciding structures, at 520 eV with one mean-value k-point. HSE06's adds to each of those the change from r²SCAN to HSE06 in the 128-site cell, where both relaxed the forms and the bands. HSE06 had no search of its own. The number of unpaired electrons was held, and a path on which it changes could be lower. There is no zero-point, thermal, spin–orbit or added dispersion term.", "known_errors": "Against measured barriers of interstitials, r²SCAN missed 13 in covalent semiconductors, mostly silicon, by 0.11 eV on average (at worst 0.75 too low); 5 of H, Li and He in TiO₂, SnO₂ and In₂O₃ by 0.42 eV on average (at worst 1.15 too low); and 10 loosely measured ones, most in nitrides, by 0.43 eV on average (at worst 1.15 too low). HSE06 did about as well. None was of a halogen or in HfO₂, ZrO₂ or Al₂O₃, and a measured barrier can include trapping or be along a harder direction. The search can miss a lower form or path. A second one, with other random starts and twice the effort, moved 3 of 97 barriers by over 0.1 eV. VASP, on the same structures, came within 0.02 eV of 18 r²SCAN barriers of closed-shell defects in hosts with a gap, on average, and 0.11 at worst.", "migration_barrier_eV": {"r2SCAN": 0.4, "HSE06": 0.52}, "r2SCAN_barrier_is_for_travel": "in all three dimensions", "directions": {"about": "These are r²SCAN's as relaxed, and those by extent count from form A. Directions and planes are in the conventional cell, and stand for their equivalents, which together may span more dimensions than one path does. All but the lowest had a lighter search, and so are upper bounds.", "r2SCAN_barriers_by_extent_of_travel_eV": {"in all three dimensions": 0.41}}, "path": {"about": "Structures and energies here are r²SCAN's as relaxed, before the final single points, and energies count from form A. A letter stands for all of a form's copies by symmetry, and a hop may be taken either way. Up to five of the lowest forms are listed, with those on the path. Other atoms than those named may lie well off their sites.", "forms": {"A": {"r2SCAN_energy_eV": 0.0, "is": "Co between the sites. Nearest to the guest are 6 C at 1.76 Å."}, "B": {"r2SCAN_energy_eV": 0.12, "is": "Co between the sites. Nearest to the guest are 10 C at 1.69 to 2.07 Å."}}, "hops": [{"hop": 1, "between": ["B", "A"], "largest_moves": "Co by 0.8 Å", "r2SCAN_energies_along_it_eV": [0.12, 0.18, 0.41, 0.12, 0.0], "is_the_highest": true, "its_moments_or_occupations_change_on_the_way": true}], "a_sequence_of_hops_that_repeats": [1, 1], "at_the_highest_saddle": "Nearest to the guest are 8 C at 1.65 to 2.03 Å."}, "r2SCAN_as_relaxed_by_sites_in_the_supercell_eV": {"128": 0.36, "432": 0.41, "128, for the larger cell's form and saddle": 0.36}, "structures": {"about": "The cells are the host's r²SCAN ones. The atoms are those within 4.5 Å of the guest, in Å from it, as r²SCAN relaxed them. The saddle needn't lie beside the lowest form.", "space_group": "Fd-3m (227)", "conventional_cell_ang": [[3.56, 0.0, 0.0], [0.0, 3.56, 0.0], [0.0, 0.0, 3.56]], "supercell_ang": [[0.0, 10.68, 10.68], [10.68, 0.0, 10.68], [10.68, 10.68, 0.0]], "lowest_form": ["Co 0.00 0.00 0.00", "C -1.58 0.36 0.68", "C -0.36 1.58 -0.68", "C -0.68 -0.37 1.58", "C 0.37 0.68 -1.58", "C 0.68 -1.58 0.37", "C 1.58 -0.68 -0.37", "C 1.31 1.31 1.31", "C -1.31 -1.31 -1.31", "C 0.46 2.29 0.38", "C -2.29 -0.46 -0.38", "C 0.38 0.46 2.29", "C -0.46 -0.38 -2.29", "C -0.38 -2.29 -0.46", "C 2.29 0.38 0.46", "C -2.30 1.39 1.38", "C -1.39 2.30 -1.38", "C -1.38 -1.39 2.30", "C 1.39 1.38 -2.30", "C 1.38 -2.30 1.39", "C 2.30 -1.38 -1.39", "C -0.45 3.12 1.32", "C -3.12 0.45 -1.32", "C 1.32 -0.45 3.12", "C -1.32 -3.13 0.45", "C 3.13 1.32 -0.45", "C 0.45 -1.32 -3.13", "C -1.35 2.24 2.23", "C -2.24 1.35 -2.24", "C -2.23 -2.25 1.35", "C 2.25 2.23 -1.35", "C 2.24 -1.35 2.25", "C 1.35 -2.24 -2.25", "C -0.46 1.37 3.16", "C -3.16 -1.37 0.46", "C -1.37 0.46 -3.16", "C 1.37 3.16 -0.46", "C 3.16 -0.46 1.37", "C 0.46 -3.16 -1.37", "C 2.21 2.21 2.21", "C -2.21 -2.21 -2.21", "C -3.14 2.25 0.45", "C -2.25 3.14 -0.45", "C -0.45 -2.25 3.14", "C 0.45 -3.14 2.25", "C 2.25 0.45 -3.14", "C 3.15 -0.45 -2.25", "C -3.17 0.45 2.27", "C -2.27 -0.46 3.17", "C -0.45 3.17 -2.27", "C 0.46 2.27 -3.17", "C 2.27 -3.17 0.45", "C 3.17 -2.27 -0.46", "C -1.34 4.02 0.44", "C -4.02 1.34 -0.44", "C 0.44 -1.34 4.02", "C -0.44 -4.02 1.34", "C 1.34 -0.44 -4.02", "C 4.02 0.44 -1.34", "C -4.03 -0.45 1.35", "C -1.35 0.45 4.03", "C 0.45 4.03 -1.35", "C -0.45 1.35 -4.03", "C 1.35 -4.03 -0.45", "C 4.03 -1.35 0.45"], "highest_saddle": ["Co 0.00 0.00 0.00", "C 0.83 0.53 -1.33", "C 1.67 -0.20 -0.35", "C 0.36 -1.40 0.98", "C -0.58 1.65 0.03", "C -1.45 0.69 0.86", "C -0.43 -0.39 1.83", "C -1.29 -1.22 -0.96", "C -0.30 -0.31 -1.98", "C -0.44 -2.18 -0.04", "C -2.24 -0.29 -0.08", "C 2.34 0.61 0.73", "C 0.46 2.41 0.81", "C 1.37 1.46 1.65", "C 0.49 0.56 2.59", "C 2.38 -1.24 -1.05", "C -1.32 2.41 -0.99", "C 1.48 1.56 -2.00", "C 1.40 -2.12 1.71", "C -1.26 0.59 -2.78", "C 0.53 -1.23 -2.82", "C 1.41 -2.10 -1.89", "C 0.50 -2.99 -0.98", "C -1.34 -1.22 2.63", "C -2.17 1.48 -1.88", "C -2.25 1.51 1.75", "C -3.08 0.59 -1.00", "C -1.33 -3.03 0.81", "C -3.09 -1.20 0.80", "C 2.31 2.40 -1.02", "C -2.20 -2.10 1.70", "C 1.38 3.26 -0.11", "C -2.17 -2.08 -1.88", "C 3.21 1.51 -0.12", "C 3.18 -0.30 1.66", "C 2.28 -1.19 2.56", "C -0.40 3.29 1.71", "C 0.52 2.40 -2.81", "C 2.35 0.60 -2.85", "C 1.39 -0.31 3.47", "C -1.30 2.38 2.60", "C 3.24 -0.31 -1.94", "C -0.40 1.48 3.47", "C -0.39 3.27 -1.89", "C 3.20 -2.11 -0.12", "C 2.29 -2.98 0.79", "C -2.21 3.29 -0.10", "C 1.42 -0.31 -3.70", "C -0.38 1.49 -3.68", "C -3.10 2.39 0.80", "C 0.50 -3.01 2.60", "C -0.40 -2.11 3.49", "C -3.10 0.59 2.61", "C 1.39 -3.87 -0.10", "C -2.21 -0.31 3.49", "C 2.27 2.36 2.55", "C -3.97 1.49 -0.10", "C 4.09 0.59 -1.02", "C -0.38 -2.10 -3.68", "C -1.27 -2.97 -2.77", "C -0.40 -3.89 1.69", "C -2.16 -0.30 -3.66", "C -3.06 -1.19 -2.77", "C 0.50 4.15 -1.00", "C 4.07 -1.20 0.78", "C -0.39 -3.87 -1.88", "C -3.97 -0.30 1.69", "C -3.06 -2.98 -0.99", "C -3.96 -0.30 -1.89", "C -1.29 4.16 0.79", "C -2.20 -3.89 -0.09", "C -3.96 -2.09 -0.10"]}, "warnings_in_any_run_including_those_set_aside": {"cutoff_below_recommended": "The cutoff of 420 eV is below the recommended 500 eV.", "lost_moment": "An atom or the cell lost its initial magnetic moment.", "changed_orbitals": "An atom's p, d or f electrons moved to other orbitals or atoms between two SCF runs.", "changed_spin": "The magnetic moment of an atom or the cell changed by 0.2 Bohr magnetons between two SCF runs.", "neb_end_point": "The first end point is at least 0.069 eV higher than another geometry on the same side of the energy maximum, so the barrier from this end point is underestimated.", "neb_electronic_states": "The barrier may be based on energies from two different electronic states."}, "run_times": ["a first look at one charge, with several r²SCAN relaxations side by side, in our DFT code (129 atoms): 144 s on 16 vCPUs (AMD EPYC).", "a stretch of the search, which is many r²SCAN relaxations and elastic bands, in our DFT code, 4 runs (129 to 433 atoms): 4,825 to 7,775 s each on 16 vCPUs (AMD EPYC).", "r²SCAN single point, in our DFT code, 2 runs (129 atoms): 11 to 14 s each on 16 vCPUs (AMD EPYC).", "r²SCAN single point, at the higher cutoff and on the finer mesh, in our DFT code, 3 runs (433 atoms): 138 to 164 s each on 16 vCPUs (AMD EPYC).", "relaxations in r²SCAN and then in HSE06, in our DFT code, 2 runs (129 atoms): 144 to 183 s each on 16 vCPUs (AMD EPYC).", "elastic bands in r²SCAN and then in HSE06, with their ends' relaxations, in our DFT code (129 atoms): 1,063 s on 16 vCPUs (AMD EPYC).", "HSE06 single point, in our DFT code (129 atoms): 75 s on 16 vCPUs (AMD EPYC)."]}